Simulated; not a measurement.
{"step": "CCHN* → CHC* + N*", "face": "CoSi₂(110)", "about": "Part of a network of reactions for the thermal atomic layer deposition of CoSi2 on itself. The slab was cut from the crystal at rev-vdW-DF2's lattice (a = 5.349 Å), and is 7.6 Å thick, with its lowest 60% of atoms held and Co and Si outermost. In rev-vdW-DF2 its surface energy is 16% above that of the lowest face that was tried, (111), at chemical potentials midway between those of the film's equilibria with its two neighbouring solids. In rev-vdW-DF2's tests of this slab with Cl, CO and an adatom, a finer k-mesh than the energies' moved an energy of adsorption by up to 0.03 eV (1.8%), a wider cell (where the site was the same) by 0.02 eV (1.3%), and more held layers by 0.03 eV (1.8%), where the percentages are of those energies' mean size.", "method": "Plane-wave PAW DFT in our DFT code. rev-vdW-DF2 made the structures and vibrations, from starts that learned potentials proposed, and r²SCAN+rVV10, optB88-vdW and RPBE are single points on those structures. optB88-vdW is close kin to rev-vdW-DF2, so their agreement shows little, and RPBE has no dispersion, so it binds large fragments too weakly. A star marks what is adsorbed. Each fragment is alone in its cell on a clean face, where a film that grows is crowded and rough. Energies are electronic, with no zero-point energy unless they say so. The slab is Co30Si60, with its lowest 54 atoms held, in a cell of 1.21 nm² by 22.5 Å, with a dipole correction. Its k-mesh is 2×2 shifted for structures and 3×3 shifted for energies, which are extrapolated from a Gaussian smearing of 0.2 eV. Each energy had a search for lower electronic states. rev-vdW-DF2's also tested for a magnet, and the other methods have spin only where it found one. Wavenumbers are with the slab held still, so by the reduced mass the stretch of a bond to one of its atoms is too low, by up to about half where that atom is much the lighter. Reactants and products are each at their lowest found, and apart, from runs that aren't among those timed here. Atoms count as bonded within 1.22 times the sum of their covalent radii plus 0.1 Å, and hollows of different stacking aren't told apart.", "search": "The learned potential PET-MAD began 18 scans and 40 guesses with the bonds half made, and refined the lowest, which it also tried at 24 other places. Another learned potential climbed from 32 copies of the lowest tops. DFT tried 2 of the lowest paths, and a lower one may exist. Moves between sites and conformers are taken to be faster than the step. One calculator jumped between all these structures, which is the likely cause of any warning on its trajectory's energy.", "known_errors": ["Against 15 barriers of small molecules on Ru, Rh, Ir and NiAl, derived from measurements (three are those of functionals that match molecular beams, one of them RPBE), the mean absolute error was 0.41 eV (46% of the mean size) in rev-vdW-DF2, 0.50 (55%) in r²SCAN+rVV10, 0.35 (39%) in optB88-vdW and 0.16 (18%) in RPBE. On average rev-vdW-DF2 put the 7 from the gas 0.56 eV (77%) too low, the 5 splittings on the surface 0.29 eV (31%) too low and the 3 recombinations 0.28 eV (22%) too high. In rev-vdW-DF2, 29 differences between them of over 0.2 eV (0.87 on average) were 58% off, and 86% had the right sign. So rev-vdW-DF2 missed our pass mark (0.2 eV and 25%, with differences under 50% off and 85% right in sign). RPBE met it. Trends between faces are barely tested. No measured case had a halogen, a precursor or a large ligand, or was on Mo or a silicide.", "A random 162 steps were searched again on PET-MAD alone, about three times as hard and from another seed. In rev-vdW-DF2 its top was over 0.1 eV lower (about 14% of a typical barrier) in 24, and that much higher in 11. Only 10 of the lower ones were converged saddles that lead to the products, and those were at most 0.5 eV lower.", "As a test of the program alone, VASP made r²SCAN+rVV10 single points on the same structures for 1099 steps of smaller fragments without spin. Its barriers differed from our DFT code's by a mean 0.004 eV (0.6% of their mean size), and by at most 0.03."], "outcome": "The top is a saddle that was converged on DFT's forces, with a negative curvature along its mode. DFT relaxations from its two sides gave the structures before and after it. Those could stop at 0.05 eV/Å, so either may be a shelf and no true minimum.", "top_above_the_reactants_eV": {"rev-vdW-DF2": 1.08, "r²SCAN+rVV10": 0.95, "optB88-vdW": 1.05, "RPBE": 1.17, "range": "0.22 eV, 21% of their mean size (0.13 eV without RPBE)"}, "reaction_energy_eV": {"rev-vdW-DF2": 0.66, "r²SCAN+rVV10": 0.46, "optB88-vdW": 0.61, "RPBE": 0.68, "range": "0.22 eV, 37% of their mean size (0.20 eV without RPBE)", "signs": "agree"}, "rates": {"about": "By transition-state theory, at kT/h over the highest in free energy of the top and the two sides, with no tunnelling, diffusion or count of equivalent paths. Where two fragments meet, a constant is per site, and is to be multiplied by both coverages. The adsorbate's atoms vibrate harmonically on a rigid slab, with imaginary modes and those under 50 cm⁻¹ raised to that, which understates the entropy of what is loosely bound.", "°C": [200, 300, 400], "forward": {"rev-vdW-DF2_zero_point_change_to_the_top_eV": -0.07, "rev-vdW-DF2_prefactor_over_the_top_at_300_°C_per_s": "9.3e+12", "log10_rate_constant_per_s": {"rev-vdW-DF2": [2.2, 4.1, 5.5], "r²SCAN+rVV10": [3.6, 5.3, 6.5], "optB88-vdW": [2.4, 4.3, 5.7], "RPBE": [1.2, 3.3, 4.8], "range": [2.4, 2.0, 1.7], "range_without_RPBE": [1.4, 1.2, 1.0]}}, "backward": {"rev-vdW-DF2_zero_point_change_to_the_top_eV": 0.0, "rev-vdW-DF2_prefactor_over_the_top_at_300_°C_per_s": "2.8e+12", "log10_rate_constant_per_s": {"rev-vdW-DF2": [8.1, 8.8, 9.4], "r²SCAN+rVV10": [7.3, 8.2, 8.9], "optB88-vdW": [7.8, 8.6, 9.1], "RPBE": [7.2, 8.1, 8.8], "range": [0.9, 0.7, 0.6], "range_without_RPBE": [0.8, 0.6, 0.5]}}}, "in_rev-vdW-DF2": {"apart": {"CCHN*": "C to 1 Co and 1 Si; N to 2 Si", "CHC*": "C to 1 Co and 1 Si (×2)", "N*": "N to 1 Co and 2 Si"}, "along_the_path": {"before": {"eV_against_the_top_on_the_structures_mesh": -0.48, "parting_C2–N4_Å": 1.5, "bonded": "C to 1 Co and 2 Si; C to 1 Co and 1 Si; N to 1 Co and 2 Si"}, "top": {"eV_against_the_top_on_the_structures_mesh": 0.0, "parting_C2–N4_Å": 2.14, "bonded": "C to 1 Co and 2 Si; C to 1 Co and 1 Si; N to 1 Co and 2 Si"}, "after": {"eV_against_the_top_on_the_structures_mesh": -0.16, "parting_C2–N4_Å": 2.82, "bonded": "C to 1 Co and 2 Si; C to 1 Co and 1 Si; N to 1 Co and 2 Si"}}, "at_the_top": {"bonds_to_the_slab_Å": {"C1–Si(s)": [1.82, 1.84], "C1–Co(s)": [2.19], "C2–Co(s)": [1.99], "C2–Si(s)": [2.25], "N4–Si(s)": [1.71, 1.71], "N4–Co(s)": [2.19]}, "own_bonds_Å": {"C1–C2": 1.43, "C2–H3": 1.1}, "bader_charge_e": -3.43, "bader_charges_e": {"C1": -1.48, "C2": -0.21, "H3": 0.08, "N4": -1.82}, "work_function_eV": {"clean": 5.09, "with_it": 4.91}, "d_band_centre_of_the_bonded_atoms_when_clean_eV": -1.37, "largest_move_of_a_slab_atom_Å": 0.42, "wavenumbers_cm-1": "282i 273 296 361 463 500 704 847 899 1056 1176 2995", "structure_Å": "C1 0.00 0.00 0.37; C2 1.12 -0.76 0.86; H3 1.11 -1.03 1.92; N4 0.93 -2.83 0.38; Co(s) -0.17 0.43 -1.76; Si(s) -1.78 -0.10 0.01; Si(s) 1.24 1.30 -0.05; Co(s) 2.87 -0.41 0.00; Co(s) 1.02 -3.05 -1.80; Si(s) -0.50 -3.64 -0.05; Si(s) 2.58 -2.70 -0.03"}}, "run_times": ["a search for a fragment's poses with the learned potential PET-MAD (94 atoms): 458 s on 16 vCPUs (AMD EPYC).", "a search for a step's saddles with the learned potential PET-MAD (94 atoms): 1,034 s on 16 vCPUs (Intel Xeon).", "rev-vdW-DF2 search for a saddle and its ends in our DFT code, with the learned potential PET-MAD choosing the steps (94 atoms): 1,398 s on 16 vCPUs (Intel Xeon).", "rev-vdW-DF2 relaxation of a slab in our DFT code (90 atoms): 25 s on 16 vCPUs (AMD EPYC).", "rev-vdW-DF2 single point on a slab in our DFT code, with a search for lower electronic states, 3 runs (90 to 94 atoms): 28 to 260 s each on 16 vCPUs (AMD EPYC).", "r²SCAN+rVV10 single point on a slab in our DFT code, with a search for lower electronic states, 2 runs (90 to 94 atoms): 121 to 234 s each on 16 vCPUs (AMD EPYC, Intel Xeon).", "optB88-vdW single point on a slab in our DFT code, with a search for lower electronic states, 2 runs (90 to 94 atoms): 46 to 171 s each on 16 vCPUs (Intel Xeon).", "RPBE single point on a slab in our DFT code, with a search for lower electronic states, 2 runs (90 to 94 atoms): 50 to 102 s each on 16 vCPUs (AMD EPYC, Intel Xeon).", "searches for saddles and their ends with a learned potential, and not DFT (94 atoms): 25 s on one shared H100.", "rev-vdW-DF2 force constants of an adsorbate by finite differences in our DFT code (94 atoms): 566 s on 16 vCPUs (Intel Xeon)."]}